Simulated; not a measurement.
{"formula": "CdAlAsSe", "space_group": "R3m", "property": "point defect", "of": {"defect": "As vacancy"}, "method": {"name": "r²SCAN+rVV10 supercell at one k-point, searched from several starting structures in PBEsol, corrected for its size, and set against HSE06's band edges", "program": "VASP 6.6.1, with our DFT code for the band edges and the permittivity, and pydefect 0.10.1 for the correction", "known_error": "Seven anion vacancies' levels were 0.6 eV from measured ones on average; formation energies were 0.5 eV off for Schottky and Frenkel pairs, nearly all in halides, and a like calculation of neutral oxygen vacancies was 0.8 eV off."}, "notes": ["Charges from +3 to −3 were calculated, in a supercell of 48 atoms whose images lie 11.0 Å apart. There, at one mean-value k-point, away from Γ, VASP relaxed 22 defect structures with PBEsol, and then, with r²SCAN+rVV10, the best at each charge that the defect held. A relaxation stops, often at its first step in the second functional, once it is predicted to gain under 4 meV more in the first or 8 meV in the second, and that gain is counted. One that runs out of steps may have up to 50 meV left. The size correction (after Kumagai and Oba) uses a static permittivity of 10.0 to 10.5 by axis.", "The remaining notes are on the crystal's structure and ground state.", "The gap in r²SCAN+rVV10 is typically 20 to 30% too narrow, by our tests."], "caution": "Some of these results are doubtful; see the notes after them.", "structure": {"cell": {"a": 4.104, "c": 20.663}, "sites": [["Cd", "3a", 0, 0, 0], ["Al", "3a", 0, 0, 0.4935], ["As", "3a", 0, 0, 0.1254], ["Se", "3a", 0, 0, 0.6105]], "relaxed_in": "r²SCAN+rVV10", "starting_structure": "a calculated one, made by putting other elements into a structure from the Materials Project or the Crystallography Open Database and relaxing it with the learned potential PET-OMat"}, "values": {"host_band_gap_eV": 2.01, "stable_charges": [3, 1, 0, -1, -2], "further_charges_may_be_stable": true, "transition_levels": [{"charges": "+3/+1", "above_valence_band_eV": 0.35, "below_conduction_band_eV": 1.66}, {"charges": "+1/0", "above_valence_band_eV": 1.13, "below_conduction_band_eV": 0.88}, {"charges": "0/-1", "above_valence_band_eV": 1.46, "below_conduction_band_eV": 0.55}, {"charges": "-1/-2", "above_valence_band_eV": 1.75, "below_conduction_band_eV": 0.26}], "formation_energy_with_fermi_level_at_valence_band_top_eV": {"+3": 1.29, "+2": 1.96, "+1": 1.99, "0": 3.12, "-1": 4.58, "-2": 6.33, "-3": 8.71}, "formation_energy_with_fermi_level_in_mid_gap_eV": 3.0, "growth_for_these_energies": {"favours_the_defect": "most", "chemical_potentials_from_elements_at_0_K_eV": {"As": -0.78}, "in_equilibrium_with": ["the phases into which the crystal would decompose, in its place", "elemental Cd", "solid AlAs from the Materials Project", "solid CdAl₂Se₄ from the Materials Project"]}, "opposite_growth": {"chemical_potentials_from_elements_at_0_K_eV": {"As": 0.0}, "in_equilibrium_with": ["the phases into which the crystal would decompose, in its place", "elemental As"], "adds_to_formation_energy_eV": 0.78}, "unpaired_electrons": {"+3": 0, "+1": 0, "0": 1, "-1": 0, "-2": 1}, "capture_of_a_carrier": {"charge_before": 0, "captures": "hole", "zero_phonon_line_eV": 1.13, "relaxation_energy_eV": 0.55, "mean_phonon_energy_meV": 21, "huang_rhys_factor": null, "classical_barrier_to_nonradiative_capture_eV": 0.15, "emission_peak_if_radiative_eV": 0.58, "emission_width_at_300_K_eV": 0.41}}, "ground_state": {"method": "r²SCAN+rVV10", "program": "our DFT code", "energy_above_hull_meV_per_atom": 11, "magnetic_order": "none"}, "notes_on_the_results": {"notes": ["Aligned by the mean electrostatic potential, HSE06's valence-band top lies 0.24 eV below r²SCAN+rVV10's, and its conduction-band bottom 0.14 eV above r²SCAN+rVV10's, whose gap is 1.62 eV with the supercell's settings. Unless it is said below, a deep level stays put while those edges move, so its depth changes by that edge's shift.", "The level (+3/+1) takes more than one electron at once (negative U), and there the charge +2 lies 0.32 eV higher.", "At a charge of +3, its 3 nearest Al (at first 2.48 Å away) move about 0.65 Å outwards, and its nearest Cd (at first 2.59 Å away) moves about 0.8 Å outwards. At a charge of +1, one Cd atom nearby moves 1.0 Å towards the site, and then has 3 Se at 2.82 to 3.09 Å and 1 Al at 2.86 Å. At a charge of 0, with one unpaired electron and 57% of the atoms' spin on two Al and one Cd, one Cd atom nearby moves 1.5 Å towards the site, and then has 2 Al at 2.87 Å and 3 Se at 3.08 to 3.37 Å. At a charge of −1, one Cd atom nearby moves 2.2 Å, into the empty site, and then has 3 Al at 2.60 to 2.97 Å. At a charge of −2, with one unpaired electron and 45% of the atoms' spin on one Al and one Cd, one Cd atom nearby moves 2.3 Å, into the empty site, and then has 3 Al at 2.58 to 2.69 Å.", "These energies put the crystal 11 meV per atom above its competing phases of other formulas, which is within the functional's error, so it is taken as level with them, which narrows the chemical potentials' range or fixes them.", "At a charge of 0 the defect can capture a hole from the valence-band top, which frees 1.13 eV. The atoms then move, by 11.5 amu^½ Å in mass-weighted distance, and give 0.55 eV to phonons, so the emission peaks at 0.58 eV. Of that relaxation, 0.07 eV is the correction for the cell's size, mostly for the ions' polarisation beyond it. The motion and its forces are only those within the cell. By the forces that set off that motion, the phonons' mean energy is 21 meV, and so the Huang–Rhys factor is 26. That makes the band 0.26 eV wide at half its height in the cold, and 0.41 eV at 300 K. The two states' parabolas cross 0.15 eV up, which is the classical barrier to capture without light. Any error in HSE06's gap passes into these energies. Stiff modes rule the phonons' mean energy, and far softer ones the atoms' motion, so that Huang–Rhys factor can't be trusted. In our tests in GaN, this method's emission peaks were 0.15 to 0.9 eV too low.", "That near the conduction-band bottom, and at so high a charge, (−1/−2) may not lie in the gap at all, given the error of the correction for the cell's size.", "With the Fermi level at the valence-band top, Se on As's site and a distant vacancy of Se together cost 1.7 eV less, so there this vacancy may turn into such a pair.", "The size correction reaches 1.8 eV, so the energy at a charge of −3 is less sure. At a charge of −1 and −2 it has in effect become Cd on As's site beside a vacancy of Cd. No barrier to that change was calculated, so a plain vacancy may persist, with other levels. Only the nearest neighbours are listed, so longer bonds may be left out."]}, "run_times": {"this_property": ["Our DFT code, r²SCAN single point, 2 runs (4 atoms): 6 s (108 k-points) and 7 s (400 k-points) on 4 vCPUs (Intel Xeon 6975P-C).", "Our DFT code, r²SCAN single point with band energies, 3 runs (4 atoms): from 4 s (108 k-points, bands at 3 k-points) to 10 s (108 k-points, bands at 68 k-points) on 4 vCPUs, summing to 21 s.", "Our DFT code, HSE06 single point (4 atoms, 108 k-points): 13 s on 16 vCPUs (AMD EPYC).", "Our DFT code, r²SCAN DFPT Γ-point phonons, permittivity and Born charges with their ground state (4 atoms, 196 k-points, 9×9×9 k-mesh for the density and further k-points of its own for the field's response): 78 s on 4 vCPUs (AMD EPYC).", "pydefect, finite-size charge corrections, 27 runs: 2 to 3 s each on 4 vCPUs, summing to 62 s.", "Its runs, timed or not, include those on the perfect crystal, and any on an element, but not those behind its hull of competing phases."]}}